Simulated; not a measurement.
{"material": "amorphous SiO₂/largely crystalline HfO₂ with an oxide layer of Ce", "family": "dipole layers between amorphous silica and largely crystalline hafnia", "design": {"dopant": "Ce", "codopant": null, "share": 50}, "added_cations_1e14_per_cm2": {"Ce": 7.26}, "method": "Learned potentials made this structure. NEP89 quenched the two films, and PET-MAD relaxed them, and then, with every mass set to 25 u, melted the middle of the stack at 5000 K, held it at 3200 K for 4.5 ps, cooled it to 1400 K in 9 ps and then to 100 K, and relaxed it. r²SCAN at 500 eV (PAW, Γ point, dipole correction) then relaxed it for up to 12 steps, towards 0.12 eV/Å. Atoms tagged 0 stayed where the potentials put them, and those tagged 2 moved as one body. The undoped stacks' and crystalline oxides' values were calculated beforehand in the DFT code, with the same PAW files. A threshold shift is the vacuum step of a blank, which is the same stack with a layer of HfO₂, less this stack's.", "check_against_measurements": "This method missed its check: for six elements, differences between mean shifts were 0.32 V off, where 0.25 was allowed and predicting no change gives 0.44. That supports a large change's direction, and not its size. The other quantities are unchecked. No measured shift was compared for Ce.", "limits": "There is no silicon channel, gate metal or fixed charge, and the layer was put at the interface by hand. The potentials have no explicit long-range electrostatics. PET-MAD's energies favour large dipoles more than r²SCAN's do, so it probably exaggerates differences between layers. The slab's free faces can set its gap. The melt's height is fixed by an assumed volume for each oxide, which the added thickness mostly repeats.", "note": "This is one small glass. Its step scatters from glass to glass by 0.6 to 1.2 V, depending on the layer, so only the mean of many is a prediction. A state's shares are as the DFT code divides it among the atoms, and another division would give other shares.", "zero_of_the_shifts": "The blank only adds HfO₂ to HfO₂, which should shift nothing, yet its vacuum step lies 0.26 ± 0.05 V from that of the stack with no layer, for an unknown cause. So the zero of these shifts is unsure by about that much, and those from the blank were mostly more negative than the measured ones.", "threshold_shift_of_all_cells_V": {"mean": -0.481, "standard_error": 0.057, "cells": 124, "mean_from_the_stack_with_no_layer": -0.22}, "r2SCAN": {"vacuum_step_hafnia_less_silica_eV": -1.94, "slab_gap_eV": 1.705, "highest_filled_state_shares": {"Si": 0.01, "O": 0.93, "Hf": 0.02, "Ce": 0.03}, "lowest_empty_state_shares": {"Si": 0.0, "O": 0.05, "Hf": 0.0, "Ce": 0.95}, "threshold_shift_V": 0.108, "largest_force_left_eV_per_angstrom": 0.172, "dopants": {"Ce": {"effective_coordination_number": 5.2, "oxygen_bond_angstrom": 2.244, "share_of_its_oxygens_on_Si": 0.38, "share_of_its_oxygens_on_Hf": 0.48}}, "Si_O_Si_bridges": 39, "oxygens_on_one_Si": 19, "O_O_bonds": 0}, "structure_from_the_learned_potentials": {"cell_angstrom": [10.5, 10.5, 30.0], "elements": "Si O O O O Si O Si O O O O O O O O Si O O O O Si Si O Si Si Si Si O O O O O O O O O Si O O O Si Si O O O Si O Si Si Si Si O O Si O O O O O O O Si Si O O Si Si O Si O O Hf O O O Hf O O Hf O Hf Hf Hf O O O Hf Hf Hf O O O O O O O O O O O Hf O Hf Hf O O O Hf Hf O Hf O Hf O O O O O Hf Hf O O O O O Hf O O O O Hf Hf O Hf O O O O O O O Hf Hf O O O Ce O O O O O O O O Ce Ce O Ce Ce Ce O O Ce Ce O O", "tags": "111110011001101000000000011101110111111111001001100110110110101100000001212111111121211212121212122122221121111111212222212221112212211122221222111111111111111111111111", "positions_angstrom": [[0.589, 5.046, 13.855], [3.562, 4.859, 11.407], [7.936, 9.318, 13.096], [1.694, 4.8, 15.008], [4.154, 0.035, 10.637], [8.188, 0.898, 7.038], [1.486, 5.811, 5.389], [2.801, 0.654, 11.247], [1.688, 0.967, 15.41], [5.612, 6.841, 7.385], [10.018, 4.666, 8.648], [7.979, 3.162, 10.224], [7.598, 2.671, 13.722], [2.063, 1.444, 8.009], [8.784, 8.9, 10.52], [3.98, 1.221, 6.06], [5.26, 0.381, 6.631], [0.76, 6.857, 7.704], [5.217, 0.581, 8.231], [10.128, 4.132, 6.142], [8.543, 2.496, 7.364], [6.962, 6.324, 8.184], [1.515, 7.2, 6.298], [6.756, 0.891, 6.226], [4.861, 9.972, 9.339], [2.16, 5.683, 11.468], [9.123, 2.079, 10.701], [7.256, 2.851, 19.932], [9.312, 0.175, 6.063], [2.886, 2.271, 11.05], [6.661, 4.77, 12.089], [6.016, 6.069, 20.527], [3.102, 7.544, 6.512], [2.334, 8.056, 15.226], [5.35, 3.218, 10.497], [0.853, 9.568, 17.349], [6.262, 9.401, 9.93], [9.237, 2.635, 13.555], [1.642, 0.064, 10.26], [10.218, 1.608, 9.548], [6.606, 5.411, 9.504], [4.055, 3.314, 11.485], [1.259, 4.335, 6.102], [4.125, 8.691, 8.646], [1.547, 5.746, 9.97], [7.865, 5.227, 7.318], [2.407, 1.551, 6.378], [3.955, 4.535, 19.431], [2.873, 4.805, 16.156], [0.943, 5.465, 8.525], [9.067, 4.085, 7.397], [7.729, 9.142, 9.332], [7.572, 5.552, 14.815], [0.387, 9.993, 7.928], [8.915, 9.777, 11.867], [7.784, 1.096, 16.358], [1.448, 0.438, 5.682], [2.312, 7.161, 12.087], [6.33, 8.027, 18.902], [7.754, 7.709, 8.616], [9.891, 3.979, 14.243], [8.077, 10.421, 8.383], [6.693, 4.168, 10.582], [4.906, 4.841, 20.763], [0.643, 8.482, 5.745], [5.111, 9.277, 6.306], [0.287, 9.986, 6.304], [4.492, 8.036, 7.19], [2.027, 2.975, 5.645], [0.948, 0.635, 8.929], [1.867, 4.512, 7.605], [9.531, 1.236, 14.332], [8.509, 9.765, 23.073], [0.894, 9.599, 20.518], [4.628, 9.758, 24.559], [7.184, 5.765, 17.435], [7.578, 9.765, 19.35], [2.876, 3.386, 16.979], [5.492, 2.385, 15.671], [10.229, 7.91, 20.493], [10.2, 8.807, 15.211], [4.966, 8.013, 20.465], [0.674, 1.003, 24.17], [2.43, 6.111, 19.298], [7.394, 1.016, 22.79], [8.8, 6.318, 20.999], [6.08, 9.678, 20.786], [5.925, 1.011, 24.183], [10.313, 4.493, 20.472], [3.266, 6.249, 23.079], [0.923, 6.227, 20.787], [1.819, 9.751, 24.597], [3.571, 9.827, 20.693], [4.628, 6.252, 24.561], [9.164, 4.998, 18.908], [1.82, 6.248, 24.598], [1.336, 4.454, 19.023], [7.073, 6.264, 24.611], [1.823, 2.749, 24.597], [3.558, 9.917, 17.313], [4.678, 4.508, 22.596], [0.676, 8.001, 24.174], [4.674, 1.006, 22.598], [0.675, 4.501, 24.173], [10.392, 0.852, 20.379], [4.288, 5.06, 15.376], [4.631, 2.76, 24.552], [0.699, 2.683, 20.61], [4.828, 0.953, 20.53], [2.24, 9.541, 18.853], [10.064, 2.836, 16.97], [6.082, 1.763, 17.454], [3.431, 2.448, 20.957], [2.564, 2.824, 19.06], [9.921, 1.015, 22.586], [7.251, 3.195, 18.338], [9.925, 8.009, 22.59], [4.678, 8.0, 22.601], [9.878, 9.764, 24.544], [5.925, 4.511, 24.185], [8.511, 6.264, 23.079], [6.799, 1.292, 19.867], [7.396, 8.012, 22.793], [7.074, 2.762, 24.605], [7.071, 9.762, 24.602], [8.855, 9.76, 21.004], [7.634, 6.427, 19.212], [5.022, 10.323, 14.958], [2.147, 1.001, 22.782], [9.879, 6.259, 24.552], [8.608, 2.962, 20.816], [8.509, 2.765, 23.074], [3.264, 9.752, 23.08], [3.677, 6.221, 21.047], [0.897, 7.681, 16.594], [6.21, 10.302, 17.851], [9.923, 4.513, 22.59], [2.152, 7.999, 22.789], [7.396, 4.518, 22.795], [2.148, 4.5, 22.784], [4.399, 1.729, 18.674], [9.882, 2.761, 24.546], [5.927, 8.008, 24.188], [3.264, 2.752, 23.075], [7.042, 8.723, 15.657], [10.424, 9.58, 12.374], [1.202, 4.744, 12.398], [5.083, 8.766, 16.698], [8.845, 8.08, 19.008], [4.417, 2.922, 13.05], [2.671, 0.201, 12.79], [3.659, 7.852, 18.953], [5.972, 3.522, 20.663], [2.441, 6.074, 17.147], [1.58, 1.024, 18.917], [9.817, 6.441, 16.414], [8.592, 7.487, 14.69], [7.143, 0.436, 14.517], [9.817, 2.706, 12.033], [10.22, 0.834, 16.563], [5.952, 4.304, 14.111], [8.758, 4.52, 16.778], [9.205, 0.545, 18.792], [8.408, 0.756, 11.365], [1.483, 8.656, 13.421], [3.464, 1.42, 14.823], [1.12, 7.662, 18.767], [0.021, 6.57, 13.787]]}, "structure_after_r2SCAN": {"cell_angstrom": [10.5, 10.5, 30.0], "elements": "Si O O O O Si O Si O O O O O O O O Si O O O O Si Si O Si Si Si Si O O O O O O O O O Si O O O Si Si O O O Si O Si Si Si Si O O Si O O O O O O O Si Si O O Si Si O Si O O Hf O O O Hf O O Hf O Hf Hf Hf O O O Hf Hf Hf O O O O O O O O O O O Hf O Hf Hf O O O Hf Hf O Hf O Hf O O O O O Hf Hf O O O O O Hf O O O O Hf Hf O Hf O O O O O O O Hf Hf O O O Ce O O O O O O O O Ce Ce O Ce Ce Ce O O Ce Ce O O", "tags": "111110011001101000000000011101110111111111001001100110110110101100000001212111111121211212121212122122221121111111212222212221112212211122221222111111111111111111111111", "positions_angstrom": [[0.905, 5.411, 13.815], [3.789, 4.962, 11.171], [8.135, 9.544, 13.156], [1.995, 5.446, 15.008], [4.194, 0.076, 10.644], [8.188, 0.898, 7.038], [1.486, 5.811, 5.389], [2.875, 0.798, 11.206], [2.017, 1.996, 15.318], [5.612, 6.841, 7.385], [10.018, 4.666, 8.648], [8.102, 3.251, 10.154], [7.94, 3.04, 13.616], [2.063, 1.444, 8.009], [8.758, 9.011, 10.541], [3.98, 1.221, 6.06], [5.26, 0.381, 6.631], [0.76, 6.857, 7.704], [5.217, 0.581, 8.231], [10.128, 4.132, 6.142], [8.543, 2.496, 7.364], [6.962, 6.324, 8.184], [1.515, 7.2, 6.298], [6.756, 0.891, 6.226], [4.861, 9.972, 9.339], [2.396, 5.78, 11.343], [9.254, 2.219, 10.672], [7.695, 3.689, 19.745], [9.312, 0.175, 6.063], [3.014, 2.398, 11.005], [6.815, 4.895, 11.97], [6.511, 6.855, 20.302], [3.102, 7.544, 6.512], [2.661, 8.659, 14.979], [5.522, 3.173, 10.495], [1.31, 10.301, 17.073], [6.255, 9.393, 9.934], [9.568, 2.996, 13.441], [1.704, 0.156, 10.268], [10.254, 1.638, 9.508], [6.582, 5.42, 9.469], [4.211, 3.414, 11.43], [1.259, 4.335, 6.102], [4.125, 8.691, 8.646], [1.567, 5.747, 9.957], [7.865, 5.227, 7.318], [2.407, 1.551, 6.378], [4.416, 5.338, 19.312], [3.261, 5.48, 16.05], [0.943, 5.465, 8.525], [9.067, 4.085, 7.397], [7.716, 9.149, 9.324], [7.912, 5.851, 14.689], [0.387, 9.993, 7.928], [9.011, 9.931, 11.835], [8.225, 1.998, 16.299], [1.448, 0.438, 5.682], [2.594, 7.282, 11.868], [6.814, 8.846, 18.766], [7.754, 7.709, 8.616], [10.269, 4.27, 14.211], [8.077, 10.421, 8.383], [6.798, 4.195, 10.511], [5.401, 5.653, 20.604], [0.643, 8.482, 5.745], [5.111, 9.277, 6.306], [0.287, 9.986, 6.304], [4.492, 8.036, 7.19], [2.027, 2.975, 5.645], [0.948, 0.635, 8.929], [1.867, 4.512, 7.605], [9.871, 1.591, 14.218], [9.006, 10.616, 22.895], [1.396, 10.415, 20.303], [5.125, 10.609, 24.382], [7.81, 6.818, 17.105], [8.061, 10.582, 19.18], [3.302, 4.171, 16.992], [5.734, 2.785, 15.501], [10.729, 8.735, 20.316], [10.532, 9.173, 15.041], [5.441, 8.866, 20.303], [1.171, 1.854, 23.992], [2.917, 6.926, 19.14], [7.891, 1.867, 22.612], [9.297, 7.173, 20.806], [6.585, 10.517, 20.628], [6.422, 1.862, 24.006], [10.777, 5.329, 20.296], [3.763, 7.1, 22.901], [1.413, 7.072, 20.63], [2.316, 10.602, 24.42], [4.073, 10.644, 20.506], [5.125, 7.104, 24.383], [9.537, 5.717, 18.779], [2.318, 7.099, 24.42], [1.79, 5.31, 18.893], [7.57, 7.116, 24.434], [2.32, 3.601, 24.419], [3.965, 10.688, 16.936], [5.175, 5.36, 22.418], [1.173, 8.853, 23.997], [5.171, 1.857, 22.42], [1.172, 5.352, 23.996], [10.867, 1.657, 20.206], [4.643, 5.636, 15.194], [5.128, 3.612, 24.375], [1.162, 3.497, 20.415], [5.314, 1.78, 20.374], [2.692, 10.367, 18.582], [10.59, 3.592, 17.043], [6.462, 2.512, 17.308], [3.9, 3.271, 20.811], [2.979, 3.626, 18.942], [10.418, 1.866, 22.408], [7.542, 4.101, 18.164], [10.422, 8.861, 22.413], [5.175, 8.852, 22.423], [10.375, 10.616, 24.366], [6.422, 5.362, 24.008], [9.008, 7.116, 22.901], [7.272, 2.118, 19.61], [7.893, 8.864, 22.615], [7.571, 3.613, 24.428], [7.568, 10.613, 24.425], [9.343, 10.601, 20.822], [8.14, 7.246, 18.986], [5.496, 10.627, 14.716], [2.644, 1.852, 22.604], [10.377, 7.11, 24.374], [9.054, 3.771, 20.627], [9.006, 3.616, 22.897], [3.761, 10.603, 22.903], [4.179, 7.098, 20.866], [1.335, 8.329, 16.425], [6.576, 11.062, 17.696], [10.42, 5.364, 22.412], [2.649, 8.851, 22.611], [7.893, 5.369, 22.617], [2.645, 5.352, 22.606], [4.789, 2.463, 18.544], [10.379, 3.612, 24.368], [6.424, 8.859, 24.01], [3.761, 3.604, 22.898], [7.58, 9.462, 15.779], [10.548, 9.764, 12.215], [1.58, 4.902, 12.45], [5.585, 9.36, 16.678], [9.339, 8.904, 18.817], [4.574, 3.141, 13.01], [2.766, 0.395, 12.77], [4.166, 8.717, 18.732], [6.419, 4.287, 20.548], [2.958, 6.836, 16.989], [1.996, 1.807, 18.696], [10.38, 6.917, 16.307], [8.878, 7.866, 14.792], [7.608, 0.886, 14.496], [10.042, 2.975, 11.887], [10.68, 1.604, 16.477], [6.197, 4.637, 13.981], [9.194, 5.083, 16.662], [9.683, 1.322, 18.62], [8.539, 0.954, 11.44], [1.669, 8.794, 13.123], [3.807, 1.518, 14.691], [1.612, 8.468, 18.583], [0.214, 6.866, 13.579]]}, "run_times": ["melt and quench of 2 cells with the learned potential PET-MAD, 64 runs (168 atoms): 2,114 to 5,692 s each on 4 vCPUs (AMD EPYC, Intel Xeon).", "r²SCAN relaxation, 128 runs (168 atoms): 595 to 18,327 s each on 16 vCPUs (AMD EPYC, Intel Xeon).", "HSE06 single point, 4 runs (168 atoms): 548 to 1,435 s each on 16 vCPUs (AMD EPYC, Intel Xeon)."]}